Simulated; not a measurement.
{"formula": "Sr2Au4Ga3Al", "space_group": "P-4m2", "property": "optical response and colour of a metal", "method": {"name": "r²SCAN", "program": "dft", "known_error": "In our tests on 21 metals, its reflectance near 633 nm missed the measured one by 4 percentage points in the median, but by 19 to 28 in copper, TiN and AuAl₂, and in an earlier test by 38 in VN."}, "notes": ["The spectrum is that of independent particles, without local fields or spin–orbit coupling. The free electrons' damping isn't calculated, but taken as 0.1 eV. The transitions between bands are smeared by 0.1 eV, and their lifetimes, which would smooth peaks and dips, are left out.", "A reflectance is a flat surface's at normal incidence, and the colour is that of its mirror reflection in daylight. They and ε are means over polarisations. The film is free-standing and has that mean ε, and the sunlight is AM1.5G. The sphere is far smaller than the wavelength, and a value for a range is a mean over photon energy. The dip is the lowest clear local minimum from 390 to 750 nm, and its place is only rough.", "r²SCAN puts the filled d bands of Au too high, so any transitions from them begin too low, in a true metal by some tenths of an eV.", "The lowest plasmon is taken as the first energy at which ε₁ rises through zero with an ε₂ under 2, or under 5 if that zero is sharp. The strongest peak of energy loss can lie far higher. Over 8 eV ε₁ often grazes zero, so the plasmon can be many eV wide, and another zero could have counted. Its energy hasn't been tested against measurement."], "values": {"unscreened_plasma_energy_of_free_electrons_eV": 5.07, "least_unscreened_plasma_energy_over_polarisations_eV": 3.63, "polarisation_of_plasmon_and_onset": "across c", "lowest_plasmon_eV": 11.8, "interband_onset_eV": null, "reflectance_percent": {"450 nm": 66, "550 nm": 70, "633 nm": 66, "650 nm": 65}, "permittivity_at_633_nm": {"ε1": -9.8, "ε2": 23}, "dip_in_reflectance": {"wavelength_nm": 720, "reflectance_percent": 63}, "interband_ε2": {"0.5 eV": 81, "0.75 eV": 45, "1 eV": 29, "1.25 eV": 24, "1.5 eV": 24, "2 eV": 22, "3 eV": 6.2, "5 eV": 5.9}, "plasmonic_quality_−ε1/ε2_at_633_nm": 0.43, "colour_CIELAB": {"L*": 87, "a*": -3, "b*": 3, "C*": 4}, "sunlight_absorbed_by_an_opaque_piece_percent": 31, "daylight_through_a_10_nm_film_percent": 24, "width_of_hyperbolic_range_eV": 0.0, "absorption_of_a_small_sphere_in_water_um2_per_um3": {"400 to 700 nm": 22, "700 to 1350 nm": 5.1}, "mean_interband_ε2_from_800_to_2500_nm": 38}, "structure": {"cell": {"a": 4.493, "c": 10.564}, "sites": [["Sr", "2g", 0, 0.5, 0.2473], ["Au", "1a", 0, 0, 0], ["Au", "1b", 0.5, 0.5, 0], ["Au", "2g", 0, 0.5, 0.6272], ["Ga", "1c", 0.5, 0.5, 0.5], ["Ga", "2g", 0, 0.5, 0.8733], ["Al", "1d", 0, 0, 0.5]], "relaxed_in": "r²SCAN", "starting_structure": "a calculated one from the Alexandria database"}, "ground_state": {"method": "r²SCAN", "program": "dft", "energy_above_hull_meV_per_atom": 4, "magnetic_order": "none"}, "notes_on_the_results": {"notes": ["The free electrons' plasma energy is 5.07 eV (5.7 across c and 3.6 along c). The plasmon is given for light polarised across c, where the crystal conducts best. That polarisation's ε₁ first rises through zero at 4.49 eV, but with an ε₂ of 4.2 that is too damped to count as a plasmon. With such a loss a zero counts only if its width is under a fifth of its energy, and this one's width is 2.20 eV. The lowest zero that is sharp, or has little loss, is the plasmon at 11.80 eV. By axis, the lowest plasmons are: none under 8 eV (a zero at 4.49 eV is too damped) across c and 3.44 eV along c.", "Up to 8 eV, the mean ε₂ of the transitions between bands has a local peak of 5.9 at 4.9 eV. For light polarised across c, the ε₂ of the transitions between bands is already over 1 at 0.3 eV, the lowest energy that is looked at, so no onset is given. A clear window, in which it stays under 1 just above the plasmon, is looked for only where the plasmon lies under 5 eV.", "At 633 nm, depending on the polarisation, it reflects 64% across c and 70% along c, a contrast of 6 points.", "Between 0.5 and 5 eV, a small sphere of it in water absorbs with its most prominent peak at 3.93 eV, where its cross-section for each volume is 79 μm² per μm³ and ε is −2.3 + 4.1i for the polarisation that absorbs most. The sphere's plasmon needs ε₁ near −3.5 and a small ε₂.", "From 3.45 eV to 4.49 eV, ε₁ is negative for one polarisation and positive for another, and that is the widest of several such stretches. But to count as hyperbolic it has to be larger in size than ε₂ in both, and no such range is 0.05 eV wide. Within that stretch it comes nearest at 4.25 eV, where ε is −1.0 + 4.1i across c and 1.2 + 5.0i along c."]}, "run_times": {"this_property": ["r²SCAN single point with independent-particle optics (10 atoms, 294 k-points, 71 empty bands, k·p interpolation between the k-points): 36 min on 4 vCPUs (AMD EPYC)."]}}